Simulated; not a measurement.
{"formula": "Ag2GaBO4", "space_group": "I-4", "property": "point defect", "of": {"defect": "O vacancy"}, "method": {"name": "r²SCAN supercell at one k-point, searched from several starting structures in PBEsol, corrected for its size, and set against HSE06's band edges", "program": "VASP 6.6.1, with our DFT code for the band edges and the permittivity, and pydefect 0.10.1 for the correction", "known_error": "Seven anion vacancies' levels were 0.6 eV from measured ones on average; formation energies were 0.5 eV off for Schottky and Frenkel pairs, nearly all in halides, and a like calculation of neutral oxygen vacancies was 0.8 eV off."}, "notes": ["Charges from +2 to 0 were calculated, in a supercell of 64 atoms whose images lie 9.8 Å apart. There, at one mean-value k-point, away from Γ, VASP relaxed five defect structures with PBEsol, and then, with r²SCAN, the best at each charge that the defect held. A relaxation stops, often at its first step in the second functional, once it is predicted to gain under 4 meV more in the first or 8 meV in the second, and that gain is counted. One that runs out of steps may have up to 50 meV left. The size correction (after Kumagai and Oba) uses a static permittivity of 10.7 to 11.7 by axis.", "The remaining notes are on the crystal's structure and ground state.", "r²SCAN puts Cu's and Ag's filled d levels too high, so such a compound's gap is typically 0.8 to 1.5 eV too narrow, and can close."], "caution": "Some of these results are doubtful; see the notes after them.", "values": {"host_band_gap_eV": 2.07, "stable_charges": [2, 0], "further_charges_may_be_stable": true, "transition_levels": [{"charges": "+2/0", "above_valence_band_eV": 1.31, "below_conduction_band_eV": 0.76}], "formation_energy_with_fermi_level_at_valence_band_top_eV": {"+2": -0.16, "+1": 1.36, "0": 2.46}, "formation_energy_with_fermi_level_in_mid_gap_eV": 1.91, "growth_for_these_energies": {"chemical_potentials_from_elements_at_0_K_eV": {"O": -0.35}, "in_equilibrium_with": ["the phases into which the crystal would decompose, in its place", "solid Ag₃B₅O₉ from the Materials Project", "solid Ag₃O from the Materials Project", "solid AgBO₂ from the Materials Project"]}, "capture_of_a_carrier": {"charge_before": 0, "captures": "hole", "zero_phonon_line_eV": 1.09, "relaxation_energy_eV": 0.28, "mean_phonon_energy_meV": null, "huang_rhys_factor": null, "classical_barrier_to_nonradiative_capture_eV": null, "emission_peak_if_radiative_eV": 0.81, "emission_width_at_300_K_eV": 0.28}}, "structure": {"cell": {"a": 4.894, "c": 7.507}, "sites": [["Ag", "2a", 0, 0, 0], ["Ag", "2c", 0, 0.5, 0.25], ["Ga", "2b", 0, 0, 0.5], ["B", "2d", 0, 0.5, 0.75], ["O", "8g", 0.1277, 0.2842, 0.6385]], "relaxed_in": "r²SCAN", "starting_structure": "a calculated one from the Alexandria database"}, "ground_state": {"method": "r²SCAN", "program": "our DFT code", "energy_above_hull_meV_per_atom": 77, "magnetic_order": "none"}, "notes_on_the_results": {"notes": ["Aligned by the mean electrostatic potential, HSE06's valence-band top lies 0.89 eV below r²SCAN's, and its conduction-band bottom 0.32 eV above r²SCAN's, whose gap is 0.87 eV with the supercell's settings. Unless it is said below, a deep level stays put while those edges move, so its depth changes by that edge's shift.", "The level (+2/0) takes more than one electron at once (negative U), and there the charge +1 lies 0.22 eV higher.", "At a charge of +2, its nearest B (at first 1.49 Å away) moves about 0.6 Å outwards. At a charge of 0, its nearest B (at first 1.49 Å away) moves about 0.55 Å outwards.", "By these energies the crystal can't form from O₂ at 1000 K and 1 bar (−1.10 eV for O), so, of the growths that its competing phases allow, the one that needs the least of that gas is taken, whether or not it is the best. These energies put the crystal 77 meV per atom above its competing phases of other formulas, so it is taken as level with them, which narrows the chemical potentials' range or fixes them.", "At a charge of 0 the defect can capture a hole from the valence-band top, which frees 1.09 eV. The atoms then move, by 12.8 amu^½ Å in mass-weighted distance, and give 0.28 eV to phonons, so the emission peaks at 0.81 eV. Of that relaxation, 0.27 eV is the correction for the cell's size, mostly for the ions' polarisation beyond it. The motion and its forces are only those within the cell. They relax too little within the cell for the phonons' energy to be told from noise, but by a classical estimate the band is 0.28 eV wide at half its height at 300 K. As it came, that energy is 144 meV, for a Huang–Rhys factor of 2.0, which is only for information. The two states' parabolas cross 0.58 eV up, which is the classical barrier to capture without light. Any error in HSE06's gap passes into these energies. This capture is at the level (+1/0), 1.09 eV above the valence-band top and 0.98 eV below the conduction-band bottom. That isn't among the levels above, since the state at a charge of +1 misses being stable by 0.22 eV where it comes nearest. In that state, with one unpaired electron and 32% of the atoms' spin on one Ag and one Ga, its nearest B (at first 1.49 Å away) moves about 0.55 Å outwards. With so little relaxation the barrier can't be told from noise either. The hole is taken from its band's edge, though by this method it first traps itself in this crystal, by 0.61 eV, which would lower the zero-phonon line by as much. In our tests in GaN, this method's emission peaks were 0.15 to 0.9 eV too low.", "No run was made at a negative charge, since the search stops where PBEsol shows no level of the defect's own for more electrons, so such a state isn't ruled out.", "With the Fermi level less than 0.08 eV above the valence-band top its energy is below zero, so it would form until it had pushed the Fermi level back. No growth is in equilibrium with so unstable a crystal. Its own atoms' chemical potentials are on average 0.08 eV higher than those that are used, and one element's may be many times that, which would shift the formation energies, but not the levels."]}, "run_times": {"this_property": ["Our DFT code, r²SCAN single point (8 atoms, 5×5×5 k-mesh): 5 s on 4 vCPUs (Intel Xeon 6975P-C).", "Our DFT code, HSE06 single point with band energies (8 atoms, 6×6×6 k-mesh, bands at 2 k-points): 30 s on 16 vCPUs (AMD EPYC).", "Our DFT code, r²SCAN single point with band energies (8 atoms, 6×6×6 k-mesh, bands at 4 k-points): 11 s on 4 vCPUs (Intel Xeon Platinum 8175M).", "Our DFT code, r²SCAN DFPT Γ-point phonons, permittivity and Born charges with their ground state (8 atoms, 245 k-points, further k-points of its own for the field's response): 1.9 min on 4 vCPUs (Intel Xeon 6975P-C).", "pydefect, finite-size charge corrections, 8 runs: 2 to 3 s each on 4 vCPUs, summing to 21 s.", "Its runs, timed or not, include those on the perfect crystal, and any on an element, but not those behind its hull of competing phases."]}}